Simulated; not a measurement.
{"formula": "Mn(SCN)2", "space_group": "C2/m", "property": "electronic permittivity and Born charges", "method": {"name": "HSE06 perturbation theory, with the ions held, on the structure from r²SCAN+rVV10, in its magnetic order", "program": "dft", "known_error": "In our tests of HSE06 on 15 magnetic insulators, beside four in which it gave no value or didn't finish, the electronic permittivity was typically 6% from the measured one, and no crystal's mean error was much over 10%, except in two compounds of Eu, whose values were 20 and 51% too high, but no tested crystal was made of layers or chains."}, "notes": ["The indices and the reflectance, at normal incidence, hold well below the gap and above the vibrations, and the polarisability is by Clausius and Mossotti's relation. A single permittivity is a mean over directions, and the single index and the reflectance follow from the mean electronic permittivity. The principal indices are listed lowest first, and the birefringence is their spread.", "Tensors have x along a and y in the plane of a and b, and a Born tensor is that of the atom at its site's listed position, with a row for each direction of the field.", "The structure's stability wasn't tested in HSE06.", "The remaining notes are on the crystal's structure and ground state.", "Without a U, the gap in r²SCAN+rVV10 of a compound with moments on an open d shell can be several times too narrow.", "r²SCAN+rVV10 can choose the wrong magnetic order, or give one to a crystal that really has none."], "structure": {"cell": {"a": 10.653, "b": 3.846, "c": 6.11, "beta": 103.22}, "sites": [["Mn", "2a", 0, 0, 0], ["C", "4i", 0.2424, 0, 0.7802], ["N", "4i", 0.1419, 0, 0.8273], ["S", "4i", 0.3829, 0, 0.7162]], "relaxed_in": "r²SCAN+rVV10", "starting_structure": "a calculated one from the Open Quantum Materials Database"}, "values": {"electronic_permittivity": 3.71, "refractive_index": 1.93, "principal_refractive_indices": [1.7, 1.758, 2.271], "birefringence": 0.571, "reflectance_below_the_gap": 0.1, "electronic_polarisability_Å3_per_formula_unit": 13.8, "electronic_permittivity_tensor": [[5.14, 0, -0.22], [0, 3.09, 0], [-0.22, 0, 2.91]], "born_charges_e": [{"site": "Mn", "mean": 2.57, "tensor": [[3.46, 0, 0.17], [0, 2.48, 0], [-0.05, 0, 1.77]]}, {"site": "C", "mean": 1.07, "tensor": [[3.0, 0, -0.86], [0, 0.02, 0], [-0.25, 0, 0.18]]}, {"site": "N", "mean": -1.43, "tensor": [[-3.0, 0, 0.81], [0, -0.58, 0], [0.31, 0, -0.69]]}, {"site": "S", "mean": -0.93, "tensor": [[-1.73, 0, -0.03], [0, -0.67, 0], [-0.04, 0, -0.37]]}]}, "ground_state": {"method": "r²SCAN+rVV10", "program": "dft", "energy_above_hull_meV_per_atom": 268, "magnetic_order": "antiferromagnetic"}, "repeats": [{"of": "the electrons' response", "report": ["Electronic permittivity: no result. "]}], "notes_on_the_results": {"notes": ["Light that passes straight through the layers has indices of 1.758 and 2.262, which differ by 0.505."]}, "run_times": {"this_property": ["HSE06 single point (14 atoms, 18 k-points, spin-polarised): 11 s on 16 vCPUs (Intel Xeon).", "HSE06 DFPT permittivity and Born charges with their ground state (14 atoms, 18 k-points, further k-points of its own for the field's response, spin-polarised): 93 s on 32 vCPUs (AMD EPYC).", "Together these used 53 vCPU-minutes."]}}